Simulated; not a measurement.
{"formula": "UO2", "space_group": "Fm-3m", "property": "relaxed structure and ground state", "method": {"name": "rVV10", "program": "VASP 6.6.1", "in_general": "The crystal is relaxed with density functional theory in VASP, a plane-wave PAW code, using rVV10, a nonlocal van der Waals functional, with spin. DFT starts from a learned potential's guess (PET-MAD or PET-OMat) where that lies near the starting structure, and from the starting structure too where the guess goes far. A few collinear magnetic orders are tried wherever a moment survives, and the relaxation keeps the starting symmetry unless such an order lowers it. All this is at 0 K, for perfectly ordered crystals, without zero-point energy, spin–orbit coupling or a Hubbard U. VASP gives the energies, forces and stresses, and our own optimiser moves the atoms and the cell, with the stress corrected for the finite cutoff.", "caveats": ["The moments on uranium are the spins alone, without the orbital moment, which opposes the spin and is usually as large or larger. The real moments on uranium, and their order, may be quite different, or they may vanish.", "A partly filled f shell can have several states, which VASP didn't search, so this one may not be the lowest. We haven't tested this functional against measurements on such crystals.", "The ground state's runs didn't search the filling of the open d or f shell, so a state of lower energy, perhaps with a gap, may have been missed."]}, "notes": ["The moments on uranium are the spins alone, without the orbital moment, which opposes the spin and is usually as large or larger. The real moments on uranium, and their order, may be quite different, or they may vanish.", "Uranium has no stable isotope, so this crystal is radioactive.", "A partly filled f shell can have several states, which VASP didn't search, so this one may not be the lowest. We haven't tested this functional against measurements on such crystals."], "caution": "Some of these results are doubtful; see the notes after them.", "structure": {"cell": {"a": 5.484}, "sites": [["U", "4a", 0, 0, 0], ["O", "8c", 0.25, 0.25, 0.25]], "relaxed_in": "rVV10", "starting_structure": "a measured one from the Crystallography Open Database", "before_relaxation": {"space_group": "Fm-3m", "cell": {"a": 5.468}, "sites": [["U", "4a", 0, 0, 0], ["O", "8c", 0.25, 0.25, 0.25]]}}, "values": {"volume_Å3_per_atom": 13.74, "density_g_per_cm3": 10.87, "formation_energy_eV_per_atom": -3.598, "band_gap_eV": 0.0, "magnetic_order": "antiferromagnetic", "net_spin_moment_μB_per_formula_unit": 0.0, "largest_atomic_spin_moment_μB": 1.66}, "measured": ["Measured at an unlisted temperature: a = 5.468 Å (Wyckoff, Crystal Structures, volume 1, 1963; COD 9009049). The relaxed volume is 0.9% larger."], "notes_on_the_results": {"notes": ["Relaxed UO₂: space group Fm-3m, 3 atoms in the primitive cell, 13.74 Å³ per atom, 10.87 g/cm³", "Neighbours: U has 8 O at 2.37 Å [UO₈ cube]. O has 4 U at 2.37 Å. The shortest U–U distance is 3.88 Å.", "Formation energy: −3.598 eV per atom, from α-U (space group Cmcm) and O₂ molecules.", "Magnetism: undecided, since the lowest states are too close to rank with confidence. One has a net moment of 2.0 μB per formula unit, and the results here are for another, which is antiferromagnetic, with no net moment. Spins are opposed in 1/4 of the U–U pairs at 3.88 Å and in half at 5.48 Å. The spins form (111) layers 3.2 Å apart, two up and two down. The moments within atomic spheres, whose radii are about 0.4 of each atom's shortest bond and so grow with it, are U ±1.66, O ±0.03 μB.", "This is the lowest state found from 15 collinear starts. On the structure relaxed from parallel spins, rougher runs with fewer k-points give the states these energies in meV per U, by the share of U–U pairs that are opposed: parallel, 0; this order (1/4 at 3.86 Å and half at 5.47 Å), +6.0; half at 3.86 Å and all at 5.47 Å, +64; 2/3 at 3.86 Å and 1/3 at 5.47 Å, +66. With each relaxed and with the full k-points, this state lies 1.7 meV per U below parallel spins. The list leaves out further states, from +76 up.", "This order shifts atoms by up to 0.03 Å, which is averaged out in the structure above. Before that averaging, U has 8 O (7 at 2.37 and 1 at 2.41 Å).", "Band gap (rVV10): none, so it is a metal. The density of states at the Fermi level, averaged over about 0.1 eV, is 1.27 per eV per atom. But rVV10 puts the filled 5f levels of uranium too high and the empty ones too low, which can close a gap. Such salts are usually insulators, so the real crystal may well have a gap."], "on_the_method": {"caveats": ["Band gap (rVV10): none, so it is a metal. The density of states at the Fermi level, averaged over about 0.1 eV, is 1.27 per eV per atom. But rVV10 puts the filled 5f levels of uranium too high and the empty ones too low, which can close a gap. Such salts are usually insulators, so the real crystal may well have a gap."]}}, "run_times": {"this_calculation": ["VASP, rVV10 single point, 25 runs: from 12 s (3 atoms, 7×7×7 k-mesh, light settings) to 8.7 min (12 atoms, 1,024 k-points, spin-polarised) on 16 vCPUs, summing to 39 min.", "The learned potential PET-OMat, finite-difference Hessian to precondition DFT's relaxation, 4 runs: from 8 s to 12 s (both of those: 3 atoms) on 4 vCPUs (AMD EPYC), summing to 36 s.", "VASP, rVV10 relaxation, 5 runs (spin-polarised): from 74 s (3 atoms, 8×8×8 k-mesh, 3 steps) to 7.6 min (12 atoms, 128 k-points, 4 steps) on 16 vCPUs, summing to 18 min.", "VASP, rVV10 single point with band energies (12 atoms, 1,024 k-points, bands at 88 k-points, spin-polarised): 9.5 min on 16 vCPUs (Intel Xeon).", "Together these used 18 vCPU-hours."]}}